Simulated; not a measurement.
{"formula": "MgAg5", "space_group": "Amm2", "property": "optical response and colour of a metal", "method": {"name": "r²SCAN", "program": "dft", "known_error": "In our tests on 21 metals, its reflectance near 633 nm missed the measured one by 4 percentage points in the median, but by 19 to 28 in copper, TiN and AuAl₂, and in an earlier test by 38 in VN."}, "notes": ["The spectrum is that of independent particles, without local fields or spin–orbit coupling. The free electrons' damping isn't calculated, but taken as 0.1 eV. The transitions between bands are smeared by 0.1 eV, and their lifetimes, which would smooth peaks and dips, are left out.", "A reflectance is a flat surface's at normal incidence, and the colour is that of its mirror reflection in daylight. They and ε are means over polarisations. The film is free-standing and has that mean ε, and the sunlight is AM1.5G. The sphere is far smaller than the wavelength, and a value for a range is a mean over photon energy.", "r²SCAN puts the filled d bands of Ag too high, so any transitions from them begin too low, in a true metal by some tenths of an eV.", "The lowest plasmon is taken as the first energy at which ε₁ rises through zero with an ε₂ under 2, or under 5 if that zero is sharp. The strongest peak of energy loss can lie far higher."], "caution": "The crystal's structure or ground state is in some doubt; see the notes after the results.", "structure": {"cell": {"a": 4.712, "b": 2.985, "c": 14.919}, "sites": [["Mg", "2a", 0, 0, 0], ["Ag", "2a", 0, 0, 0.3336], ["Ag", "2a", 0, 0, 0.6661], ["Ag", "2b", 0.5, 0, 0.2181], ["Ag", "2b", 0.5, 0, 0.5522], ["Ag", "2b", 0.5, 0, 0.8852]], "relaxed_in": "r²SCAN", "starting_structure": "a calculated one from the Alexandria database"}, "values": {"unscreened_plasma_energy_of_free_electrons_eV": 7.81, "least_unscreened_plasma_energy_over_polarisations_eV": 7.51, "polarisation_of_plasmon_and_onset": "none, as they are those of the mean ε", "lowest_plasmon_eV": 7.26, "interband_onset_eV": null, "reflectance_percent": {"450 nm": 83, "550 nm": 91, "633 nm": 91, "650 nm": 91}, "permittivity_at_633_nm": {"ε1": -21, "ε2": 5.1}, "interband_ε2": {"0.5 eV": 74, "0.75 eV": 31, "1 eV": 22, "1.25 eV": 17, "1.5 eV": 11, "2 eV": 4.0, "3 eV": 1.8, "5 eV": 3.6}, "plasmonic_quality_−ε1/ε2_at_633_nm": 4.2, "colour_CIELAB": {"L*": 96, "a*": -1, "b*": 5, "C*": 5}, "sunlight_absorbed_by_an_opaque_piece_percent": 11, "daylight_through_a_10_nm_film_percent": 43, "width_of_hyperbolic_range_eV": 0.0, "absorption_of_a_small_sphere_in_water_um2_per_um3": {"400 to 700 nm": 21, "700 to 1350 nm": 1.3}, "mean_interband_ε2_from_800_to_2500_nm": 26}, "ground_state": {"method": "r²SCAN", "program": "dft", "energy_above_hull_meV_per_atom": 28, "magnetic_order": "none"}, "notes_on_the_results": {"notes": ["The free electrons' plasma energy is 7.81 eV (8.3 along a, 7.5 along b and 7.5 along c). With the transitions between bands, the lowest plasmon lies at 7.26 eV, where the mean ε₁ rises through zero and ε₂, with the free electrons' part, is 1.6. By axis, the lowest plasmons are: 7.39 eV along a, 7.17 eV along b and 7.27 eV along c.", "Up to 8 eV, the mean ε₂ of the transitions between bands has a local peak of 4.0 at 4.6 eV. It is already over 1 at 0.3 eV, the lowest energy that is looked at, so no onset is given. A clear window, in which it stays under 1 just above the plasmon, is looked for only where the plasmon lies under 5 eV.", "At 633 nm, depending on the polarisation, it reflects 95% along a, 91% along b and 88% along c, a contrast of 7 points.", "Between 0.5 and 5 eV, a small sphere of it in water absorbs with its most prominent peak at 3.28 eV, where its cross-section for each volume is 199 μm² per μm³ and ε is −3.3 + 1.3i for the polarisation that absorbs most. The sphere's plasmon needs ε₁ near −3.5 and a small ε₂.", "From 7.17 eV to 7.38 eV, ε₁ is negative for one polarisation and positive for another. But to count as hyperbolic it has to be larger in size than ε₂ in both, and no such range is 0.05 eV wide. Within that stretch it comes nearest at 7.25 eV, where ε is −0.09 + 1.8i along a, 0.09 + 1.5i along b and −0.02 + 1.7i along c.", "The remaining notes are on the crystal's structure and ground state.", "Another structure of this formula, one from the Materials Project in space group P-62m, lies 21 meV per atom below the crystal."]}, "run_times": {"this_property": ["r²SCAN single point with independent-particle optics (6 atoms, 560 k-points, 280-point k-mesh for the optics, 87 bands, k·p interpolation between the k-points): 1.9 min on 4 vCPUs (Intel Xeon)."]}}